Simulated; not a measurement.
{"formula": "C12H12CaN2O8", "space_group": "P2_1/c", "property": "band gap", "method": {"name": "HSE06, without phonons or spin–orbit coupling, but for the values that name the coupling", "program": "dft", "known_error": "In our tests on 150 semiconductors to which it gave 1 to 4 eV, HSE06 missed the measured gap by 0.3 eV on average, and was up to about 1 eV too narrow in ionic ones."}, "notes": ["HSE06's band edges were sought on its k-mesh, at points where the ground state's bands lie at or near their edges, and where its own levels pointed to a narrower gap. So a place that symmetry doesn't fix is usually taken from those bands, and is only rough.", "Coordinates of k are in the reciprocal axes of the conventional cell."], "structure": {"cell": {"a": 7.77, "b": 9.825, "c": 8.766, "beta": 94.91}, "sites": [["Ca", "2a", 0, 0, 0], ["C", "4e", 0.0897, 0.2065, 0.3138], ["C", "4e", 0.1868, 0.5147, 0.9429], ["C", "4e", 0.1997, 0.1265, 0.4317], ["C", "4e", 0.2775, 0.5825, 0.0618], ["C", "4e", 0.3117, 0.194, 0.5384], ["C", "4e", 0.4025, 0.1232, 0.6541], ["O", "4e", 0.018, 0.1435, 0.2015], ["O", "4e", 0.0753, 0.1681, 0.8372], ["O", "4e", 0.2962, 0.5661, 0.5414], ["O", "4e", 0.4643, 0.5794, 0.2809], ["N", "4e", 0.3818, 0.5131, 0.1665], ["H", "4e", 0.1031, 0.5725, 0.8611], ["H", "4e", 0.2718, 0.6913, 0.0805], ["H", "4e", 0.3266, 0.1968, 0.0331], ["H", "4e", 0.3515, 0.5767, 0.4452], ["H", "4e", 0.38, 0.5162, 0.6113], ["H", "4e", 0.4903, 0.1707, 0.7405]], "relaxed_in": "r²SCAN+rVV10", "starting_structure": "a measured one from the Crystallography Open Database"}, "values": {"band_gap_eV": 3.89, "gap_type": "indirect", "valence_top_at": "near k = (0.19, 0.01, −0.49)", "conduction_bottom_at": "near k = (0.47, 0, −0.47)", "least_direct_gap_eV": 3.93, "least_direct_gap_at": "near k = (0.36, 0, −0.47)", "band_gap_with_spin_orbit_eV": 3.89}, "ground_state": {"method": "r²SCAN+rVV10", "program": "dft", "energy_above_hull_meV_per_atom": 266, "band_gap_eV": 3.02, "magnetic_order": "none"}, "notes_on_the_results": {"notes": ["At their nearest, the two edges' k-points lie 0.22 Å⁻¹ apart.", "Spin–orbit coupling doesn't change the gap in r²SCAN on this structure, and so is taken not to change HSE06's."]}, "run_times": {"this_property": ["HSE06 single point with band energies (70 atoms, 8 k-points, bands at 7 k-points): 45 s on 32 vCPUs (Intel Xeon).", "r²SCAN single point, 2 runs (70 atoms): 8 s (16 k-points) and 21 s (60 k-points) on 16 vCPUs (AMD EPYC).", "r²SCAN single point with band energies, 3 runs (70 atoms, 16 k-points): from 15 s (bands at 26 k-points) to 30 s (bands at 69 k-points) on 16 vCPUs (AMD EPYC), summing to 63 s.", "r²SCAN+SOC single point with band energies (70 atoms, 16 k-points, with a search for the band edges over many further k-points): 36 s on 16 vCPUs (AMD EPYC).", "Together these used 58 vCPU-minutes.", "Of these, the runs added for a study of the band edges with spin–orbit coupling (methods run: r²SCAN, r²SCAN+SOC) used 34 vCPU-minutes.", "A calculation may also rest on runs that weren't added for it."]}}